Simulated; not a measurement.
{"formula": "Cu2MoS4", "space_group": "P-42m", "property": "point defect", "of": {"defect": "interstitial H"}, "method": {"name": "HSE06 supercell at one k-point, with the atoms held where r²SCAN+rVV10 left them after a search in PBEsol, and corrected for its size", "program": "VASP 6.6.1, with our DFT code for the band gap and the permittivities, and pydefect 0.10.1 for the correction"}, "notes": ["Charges from +1 to −1 were calculated, in a supercell of 56 atoms whose images lie 10.7 Å apart. There, at one mean-value k-point, away from Γ, VASP relaxed eleven defect structures with PBEsol, and then, with r²SCAN+rVV10, the best at each charge that the defect held. A relaxation stops, often at its first step in the second functional, once it is predicted to gain under 4 meV more in the first or 8 meV in the second, and that gain is counted. One that runs out of steps may have up to 50 meV left. The size correction (after Kumagai and Oba) uses a static permittivity of 5.0 to 7.7 by axis.", "Only its likeliest places were calculated, so a lower one may have been missed. Only the nearest neighbours are listed, so longer bonds may be left out.", "The remaining notes are on the crystal's structure and ground state.", "r²SCAN+rVV10 puts Cu's and Ag's filled d levels too high, so such a compound's gap is typically 0.6 to 1.1 eV too narrow, and can close."], "values": {"host_band_gap_eV": 1.83, "stable_charges": [1, 0], "transition_levels": [{"charges": "+1/0", "above_valence_band_eV": 0.83, "below_conduction_band_eV": 1.0}]}, "structure": {"cell": {"a": 5.36, "c": 5.166}, "sites": [["Cu", "2e", 0.5, 0, 0], ["Mo", "1a", 0, 0, 0], ["S", "4n", 0.2404, 0.2404, 0.2494]], "relaxed_in": "r²SCAN+rVV10", "starting_structure": "a calculated one from the Alexandria database"}, "ground_state": {"method": "r²SCAN+rVV10", "program": "our DFT code", "energy_above_hull_meV_per_atom": 75, "magnetic_order": "none"}, "notes_on_the_results": {"notes": ["VASP then ran HSE06 on four of the defect's structures and on the perfect cell, with the atoms held. Those are the states that were stable in r²SCAN or might become so, and the hybrid hasn't tested any other charge. The valence-band top is the perfect cell's highest level, moved by r²SCAN's step from its k-point to the true top, and the gap of 1.8 eV is HSE06's by our DFT code.", "As the Fermi level rises through the gap, the defect's charge goes from +1 to 0. (+1/0) lies 0.83 eV above the valence-band top and 1.00 eV below the conduction-band bottom. No negative state was found to be stable in the gap (though the crossing (0/−1) lies only 0.38 eV inside the conduction band).", "Counting from the valence-band top, the study from r²SCAN+rVV10's energies, in the same gap, has (+1/0) at 1.00 eV.", "At a charge of +1, it has 1 S at 1.38 Å. At a charge of 0, with one unpaired electron and 75% of the atoms' spin on one Mo, it has 1 S at 1.36 Å.", "In r²SCAN+rVV10 the lowest state at a charge of −1 came from the proton's own structure, and lies 0.31 eV below the best from the other starting structures. From +1 to that state the H stays bonded to S, and the highest filled orbital then has its largest share, 34%, on one Mo.", "The remaining notes are on the crystal's structure and ground state.", "Another structure of this formula, one built by analogy with a form of Cu₂WS₄, in space group I-42m, lies 7 meV per atom below the crystal."], "on_the_method": {"known_error": "This sort of defect wasn't checked systematically, but donors' levels deeper than 0.1 eV were 0.3 eV from measured ones on average, and anion vacancies' 0.5 eV."}}, "run_times": {"this_property": ["Our DFT code, r²SCAN single point, 2 runs (7 atoms): 6 s (54 k-points) and 12 s (250 k-points) on 4 vCPUs (AMD EPYC).", "Our DFT code, r²SCAN single point with band energies, 2 runs (7 atoms, 54 k-points): 8 s (bands at 62 k-points) and 10 s (bands at 24 k-points) on 4 vCPUs (AMD EPYC).", "Our DFT code, HSE06 single point with band energies (7 atoms, 108 k-points, bands at 7 k-points): 61 s on 16 vCPUs (AMD EPYC).", "Our DFT code, r²SCAN single point with band energies (7 atoms, 128 k-points, bands at 4 k-points): 7 s on 4 vCPUs (Intel Xeon).", "Our DFT code, r²SCAN DFPT Γ-point phonons, permittivity and Born charges with their ground state (7 atoms, 96 k-points, further k-points of its own for the field's response): 15 s on 16 vCPUs (AMD EPYC).", "pydefect, finite-size charge corrections, 15 runs: 2 s each on 4 vCPUs (AMD EPYC), summing to 30 s.", "Its runs, timed or not, include those on the perfect crystal, and the semilocal search for the defect's structures."]}}